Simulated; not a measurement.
{"formula": "ErRhSn", "space_group": "P-62m", "property": "Raman spectrum", "method": {"name": "harmonic modes at Γ, from force constants by perturbation theory in r²SCAN", "program": "Our DFT code, with our own scripts for the modes and their symmetries", "known_error": "In our tests on 8 metals, half of 23 measured Raman lines were met within 2.1%, but three were 13 to 15% off."}, "notes": ["The lines' areas aren't calculated.", "The k-points can move a metal's low modes far: in our tests a denser mesh raised one by half in one metal, and made a large imaginary one real in another.", "Our tests of these vibrations against measurement had no crystal with a partly filled 4f shell in the core.", "The values leave out spin–orbit coupling.", "The remaining notes are on the crystal's structure and ground state.", "Er is calculated as trivalent, with its 4f electrons held in the core, so their moment and levels are left out. Its PAW file is pslibrary's, regenerated with an added f projector that was set by agreement with VASP.", "The ground state's values with spin–orbit coupling are our DFT code's without it, plus the changes that VASP finds in r²SCAN, since our DFT code can't add it with our PAW files that hold 4f electrons in the core."], "caution": "Some of these results are doubtful; see the notes after them.", "values": {"lines_allowed_by_symmetry": 10, "strongest_line_cm-1": null, "strongest_line_percent_of_area": null, "strongest_line_efficiency_1e-9_per_cm_per_sr": null, "total_efficiency_1e-9_per_cm_per_sr": null, "lines": [{"frequency_cm-1": 84, "symmetry": "A1′", "kinetic_energy_and_motion": "Er 80%, Sn 20%"}, {"frequency_cm-1": 85, "symmetry": "E′", "kinetic_energy_and_motion": "Er 65%, Rh 19%, Sn 17%"}, {"frequency_cm-1": 91, "symmetry": "E″", "kinetic_energy_and_motion": "Er 92%"}, {"frequency_cm-1": 104, "symmetry": "E′", "kinetic_energy_and_motion": "Rh 42%, Sn 30%, Er 29%"}, {"frequency_cm-1": 125, "symmetry": "E′", "kinetic_energy_and_motion": "Rh 64%, Er 36%"}, {"frequency_cm-1": 130, "symmetry": "E″", "kinetic_energy_and_motion": "Sn 92%"}, {"frequency_cm-1": 136, "symmetry": "E′", "kinetic_energy_and_motion": "Rh 85%"}, {"frequency_cm-1": 156, "symmetry": "E′", "kinetic_energy_and_motion": "Sn 61%, Rh 28%"}, {"frequency_cm-1": 174, "symmetry": "E′", "kinetic_energy_and_motion": "Sn 59%, Rh 37%"}, {"frequency_cm-1": 178, "symmetry": "A1′", "kinetic_energy_and_motion": "Sn 80%, Er 20%"}], "optical_modes_by_where_symmetry_allows_them": {"Raman": "2A1′ + 2E″", "infrared": "3A2″", "Raman and infrared": "6E′", "neither Raman nor infrared": "A1″ + 2A2′"}}, "structure": {"cell": {"a": 7.556, "c": 3.713}, "sites": [["Er", "3f", 0.4034, 0, 0], ["Rh", "1a", 0, 0, 0], ["Rh", "2d", "1/3", "2/3", 0.5], ["Sn", "3g", 0.7347, 0, 0.5]], "relaxed_in": "r²SCAN", "starting_structure": "a measured one from the Crystallography Open Database"}, "ground_state": {"method": "r²SCAN", "program": "our DFT code", "energy_above_hull_meV_per_atom": 0, "magnetic_order_without_4f_moments": "none"}, "notes_on_the_results": {"notes": ["In r²SCAN the crystal has no gap, so any laser would be in resonance.", "A separate calculation of its harmonic spectrum, by frozen waves, found no imaginary mode at its own wavevectors.", "The remaining notes are on the crystal's structure and ground state.", "Learned potentials relaxed some other structures of this formula and put them higher, and DFT didn't calculate them, so one may still be lower."]}, "run_times": {"this_property": ["Our DFT code, r²SCAN DFPT Γ-point phonons with their ground state (9 atoms, 637 k-points): 30 min on 16 vCPUs (Intel Xeon)."]}}